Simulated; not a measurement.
{"formula": "Sr6Pd3Pt", "space_group": "P2_1/m", "property": "relaxed structure and formation energy", "method": {"name": "r²SCAN", "program": "our DFT code", "known_error": "On alloys and other crystals with few anions or none in our tests, it missed measured formation enthalpies by 0.05 eV per atom and volumes by 1.5% on average. Its competing phases and elements may have used any of our builds. Put on one zero, their energies agreed within 0.13 meV per atom in nine of ten, but about one magnetic run in fifty ended in another state."}, "notes": ["A learned potential took the relaxation's first steps, and DFT finished it. No distortion of lower symmetry was looked for, except any that an order of spins or orbitals brings, so the crystal may be unstable against one.", "The values with spin–orbit coupling rest on a further run, with no atom moved. All the others leave it out. In our tests on six compounds, our DFT code and VASP differed by 0.01 eV per atom on average in the coupling's effect on the formation energy.", "The hull is built from a list of measured and predicted phases of these elements, in the same method. Most of those were relaxed by a learned potential and then loosely by DFT, which in a few left the potential's cell as it was.", "In our tests the cohesive energies of 22 transition metals missed by 0.4 eV per atom on average, and a compound carries its elements' errors in proportion.", "The states at the Fermi level are averaged over about 0.1 eV.", "A label such as Sr1 counts that element's sites, in the structure's order.", "The formation energy is relative to fcc Sr (ferromagnetic in r²SCAN, unlike the real metal; the moments lower that metal by about 8 meV per Sr atom), fcc Pd (ferromagnetic in r²SCAN, unlike the real metal; the moments lower that metal by about 10 meV per Pd atom) and fcc Pt.", "Our list of phases has no other structure of this formula, so none was compared."], "values": {"formation_energy_eV_per_atom": -0.536, "energy_above_hull_meV_per_atom": 70, "cohesive_energy_eV_per_atom": 3.41, "band_gap_eV": 0.0, "states_at_fermi_level_per_eV_per_atom": 0.41, "unenhanced_sommerfeld_coefficient_mJ_per_K2_per_mol_of_atoms": 0.96, "density_g_per_cm3": 5.25, "volume_Å3_per_atom": 32.92, "magnetic_order": "none", "formation_energy_with_spin_orbit_eV_per_atom": -0.518, "band_gap_with_spin_orbit_eV": 0.0, "states_at_fermi_level_with_spin_orbit_per_eV_per_atom": 0.41, "dimensions_of_bonding": 3, "is_polar": false, "nearest_neighbours_Å": {"Pd–Pd": 2.81, "Pd–Pt": 2.88, "Sr–Pd": 3.01}, "neighbours": {"Sr1": "3 Pd (1 at 3.02 and 2 at 3.03 Å)", "Sr2": "4 Pd (2 at 3.15, 1 at 3.38 and 1 at 3.65 Å) and 5 Sr (1 at 4.00, 2 at 4.02 and 2 at 4.08 Å)", "Sr3": "2 Pd at 3.06 Å, 2 Pt at 3.22 Å and 1 Sr at 3.75 Å", "Sr4": "3 Pd (2 at 3.01 and 1 at 3.23 Å), 1 Pt at 3.13 Å and 2 Sr at 3.83 Å", "Sr5": "5 Pd (2 at 3.13, 2 at 3.21 and 1 at 3.29 Å), 2 Pt at 3.13 Å and 5 Sr (1 at 3.64, 2 at 3.83 and 2 at 4.02 Å)", "Sr6": "3 Pd (1 at 3.03 and 2 at 3.18 Å), 2 Pt at 3.11 Å and 2 Sr at 3.64 and 3.75 Å", "Pd1": "1 Pt at 2.88 Å and 7 Sr at 3.15 to 3.38 Å", "Pd2": "2 Pd at 2.81 Å and 7 Sr at 3.01 to 3.65 Å", "Pd3": "6 Sr (1 at 3.02, 3 at 3.03 and 2 at 3.06 Å) [octahedron, angles 82 to 103°]", "Pt": "1 Pd at 2.88 Å and 7 Sr (2 at 3.11, 3 at 3.13 and 2 at 3.22 Å)"}, "lowest_mixture_of_other_formulas": [{"formula": "Sr3Pd2", "space_group": "R-3", "share_of_atoms": 0.75, "formation_energy_eV_per_atom": -0.538, "structure_is_by_analogy": true}, {"formula": "Sr3Pt2", "space_group": "R-3", "share_of_atoms": 0.25, "formation_energy_eV_per_atom": -0.808, "structure_is_from": "the Materials Project"}], "energy_above_that_mixture_meV_per_atom": 70}, "structure": {"cell": {"a": 11.103, "b": 4.283, "c": 14.756, "beta": 110.23}, "sites": [["Sr", "2e", -0.0057, 0.25, 0.3846], ["Sr", "2e", 0.0636, 0.25, 0.908], ["Sr", "2e", 0.3787, 0.25, 0.5939], ["Sr", "2e", 0.6467, 0.25, 0.1781], ["Sr", "2e", 0.6584, 0.25, 0.8982], ["Sr", "2e", 0.7387, 0.25, 0.6792], ["Pd", "2e", 0.1583, 0.25, 0.1518], ["Pd", "2e", 0.4126, 0.25, 0.9742], ["Pd", "2e", 0.8209, 0.25, 0.5034], ["Pt", "2e", 0.4279, 0.25, 0.2663]], "relaxed_in": "r²SCAN", "before_relaxation": {"source": "a calculated one from the Alexandria database", "space_group": "P2_1/m", "cell": {"a": 11.41, "b": 4.356, "c": 14.116, "beta": 110.85}, "sites": [["Sr", "2e", 0.0097, 0.25, 0.3865], ["Sr", "2e", 0.0671, 0.25, 0.9086], ["Sr", "2e", 0.3923, 0.25, 0.5834], ["Sr", "2e", 0.6486, 0.25, 0.1931], ["Sr", "2e", 0.6562, 0.25, 0.8979], ["Sr", "2e", 0.7445, 0.25, 0.6763], ["Pd", "2e", 0.1533, 0.25, 0.154], ["Pd", "2e", 0.4138, 0.25, 0.9701], ["Pd", "2e", 0.8121, 0.25, 0.4828], ["Pt", "2e", 0.4221, 0.25, 0.2771]]}}, "notes_on_the_results": {"notes": ["No lower state came from starting with parallel spins."]}, "run_times": {"relaxation_and_ground_state": ["The learned potential PET-MAD, first guess at the structure, which DFT may not use (20 atoms): 16 s on 4 vCPUs (AMD EPYC).", "Our DFT code, r²SCAN single point (20 atoms, 16 k-points, spin-polarised): 3.8 min on 4 vCPUs (Intel Xeon).", "Our DFT code, r²SCAN single point, 4 runs (20 atoms): from 11 s (48 k-points, light settings) to 53 s (144 k-points) on 16 vCPUs (Intel Xeon), summing to 2.1 min.", "Our DFT code, r²SCAN relaxation (20 atoms, 60 k-points, 6 steps): 39 s on 16 vCPUs (Intel Xeon).", "Our DFT code, r²SCAN single point with band energies (20 atoms, 72 k-points, bands at 117 k-points): 1.8 min on 16 vCPUs (Intel Xeon).", "Our DFT code, r²SCAN single point with density of states (20 atoms, 36 k-points, 288-point k-mesh for the density of states): 16 s on 16 vCPUs (AMD EPYC).", "Our DFT code, r²SCAN+SOC single point with density of states (20 atoms, 36 k-points, 288-point k-mesh for the density of states): 53 s on 16 vCPUs (AMD EPYC).", "Together these used 1.8 vCPU-hours."]}}